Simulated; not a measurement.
{"formula": "BaMg2Si2", "space_group": "I4/mmm", "property": "surface energy and work function", "of": {"face": "(1 0 1)", "terminations": ["Ba, with Mg at 1.07 Å beneath it as cut", "Mg, with Si at 0.59 Å beneath it as cut"]}, "method": {"name": "r²SCAN on a slab", "program": "dft", "known_error": "In our r²SCAN tests, work functions were 0.2 eV too low on average and up to 0.7 (37 faces of 16 crystals), and five elements' mean surface energies within 21% of measurement; compounds' are untested."}, "notes": ["The surface stress is rough: in our test on one face of a metal, it went from 0.8 to 1.9 N/m with the mesh and the thickness.", "The cut breaks 14.4 Ba–Mg (3.61 Å), 14.4 Ba–Si (3.51 Å), 7.2 Mg–Mg (3.29 Å) and 7.2 Mg–Si (2.78 Å) bonds per nm², for the two new faces together.", "The slab's two sides differ, so its energy and stress are their means, and any pair of numbers is in the order of the terminations.", "The slab is bare and stoichiometric. A learned potential (PET-OMat) chose its cut and starting positions, from which r²SCAN relaxed it, with its middle held. A reconstruction may have been missed, and no other thickness was tried."], "caution": "The crystal's structure or ground state is in some doubt; see the notes after the results.", "structure": {"cell": {"a": 4.652, "c": 11.024}, "sites": [["Ba", "2a", 0, 0, 0], ["Mg", "4d", 0, 0.5, 0.25], ["Si", "4e", 0, 0, 0.3878]], "relaxed_in": "r²SCAN", "starting_structure": "a measured one from the Crystallography Open Database", "slab": {"atoms": 20, "thickness_A": 17.1, "surface_cell": {"a": 4.65, "b": 6.42, "gamma": 111.2}}}, "values": {"mean_surface_energy_J_per_m2": 0.98, "work_function_eV": [2.15, 3.77], "mean_tensile_surface_stress_averaged_over_directions_N_per_m": 0.9, "outer_atoms_move_out_from_slab_middle_A": [{"Ba": -0.06}, {"Mg": -0.09}]}, "ground_state": {"method": "r²SCAN", "program": "dft", "energy_above_hull_meV_per_atom": 0, "magnetic_order": "none"}, "notes_on_the_results": {"notes": ["Another cut of this face gives 0.87 J/m².", "The remaining notes are on the crystal's structure and ground state.", "Learned potentials relaxed some other structures of this formula and put them higher, and DFT didn't calculate them, so one may still be lower."]}, "run_times": {"this_property": ["The learned potential PET-OMat, first guess at the structure, which DFT may not use (5 atoms): 10 s on 4 vCPUs (AMD EPYC).", "The learned potential PET-OMat, screening and relaxations of candidate slabs, 3 runs (at most 112 atoms): from 27 s (1 face) to 1.9 min (12 faces) on 16 vCPUs (AMD EPYC), summing to 2.8 min.", "r²SCAN relaxation in a fixed cell, 4 runs (cell with vacuum): from 29 s (20 atoms, 64 k-points, 4 steps) to 44 s (40 atoms, 24 k-points, 5 steps) on 16 vCPUs (AMD EPYC), summing to 2.3 min.", "r²SCAN single point, 6 runs: from 14 s (10 atoms, 864 k-points) to 56 s (20 atoms, 144 k-points, cell with vacuum) on 16 vCPUs (AMD EPYC), summing to 3.5 min.", "r²SCAN single point, 2 runs (5 atoms): 43 s (2,304 k-points) and 45 s (1,656 k-points) on 4 vCPUs (AMD EPYC).", "Together these used 2.4 vCPU-hours.", "These runs were for 4 cuts of its faces together."]}}